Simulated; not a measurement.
{"formula": "C14H14B2N2O12Pt", "space_group": "P-1", "property": "orbital make-up of the electronic states", "method": {"name": "r²SCAN+rVV10, with Löwdin's projections of the states", "program": "our DFT code", "known_error": "In our tests on 61 crystals, our DFT code and VASP agreed within 0.05 eV on a centre and 1 point on a share nine times in ten, but another choice of orbitals often changes a share by 10 to 60% of itself, and typically moves a centre by 0.1 eV, or by 0.3 for an early metal's d and 0.7 for a metal's p."}, "notes": ["Our DFT code projects the states on free atoms' orbitals, made orthogonal by Löwdin's method, and our own script averages over energy, so counts and shares are approximate.", "A shell's centre is the mean energy of the middle 80% of its filled states, over all its element's atoms, and its marks are the means around their 10% and 90% points. Its count includes its share of the bonds, so a formally empty shell has one too.", "Energies are from the valence-band top, and states are counted down to −12 eV. A shell may have gaps between its marks, so its centre is a mean and needn't be a level. Weight in a distant band can pull a mark far out, and the centre too.", "The shares of the highest filled and the lowest empty state are means over any states that are degenerate with them. Those within 0.3 eV can differ, since a flatter band nearby can outweigh that state.", "The rest of the states lies in shells that aren't named, such as most elements' outer s, or in no orbital, as between the atoms. Most metals' empty p shells aren't projected on, so their neighbours' counts and shares take in part of that weight.", "These states are calculated without spin–orbit coupling, which would split Pt 5d.", "The remaining notes are on the crystal's structure and ground state.", "With spin–orbit coupling a gap in r²SCAN+rVV10 is usually too narrow, so it needn't be nearer the real one than the gap without."], "caution": "Some of these results are doubtful; see the notes after them.", "values": {"filled_shells": {"N 2p": {"electrons_per_atom": 2.8, "centre_eV": -7.07, "lower_mark_eV": -10.6, "upper_mark_eV": -3.5}, "H 1s": {"electrons_per_atom": 0.5, "centre_eV": -7.25, "lower_mark_eV": -10.0, "upper_mark_eV": -4.4}, "Pt 5d": {"electrons_per_atom": 8.4, "centre_eV": -1.79, "lower_mark_eV": -6.3, "upper_mark_eV": -0.5}, "B 2p": {"electrons_per_atom": 1.3, "centre_eV": -5.76, "lower_mark_eV": -9.2, "upper_mark_eV": -3.9}, "C 2p": {"electrons_per_atom": 2.2, "centre_eV": -5.85, "lower_mark_eV": -8.9, "upper_mark_eV": -2.6}, "O 2p": {"electrons_per_atom": 4.7, "centre_eV": -5.04, "lower_mark_eV": -9.1, "upper_mark_eV": -2.4}}, "shares_within_0.3_eV_of_the_valence_band_top_percent": {"Pt 5d": 79, "O 2p": 8, "the rest": 13}, "shares_within_0.3_eV_of_the_conduction_band_bottom_percent": {"C 2p": 67, "N 2p": 16, "O 2p": 12, "B 2p": 1, "the rest": 4}, "shares_of_the_highest_filled_state_percent": {"Pt 5d": 81, "O 2p": 7, "the rest": 12}, "shares_of_the_lowest_empty_state_percent": {"C 2p": 70, "N 2p": 23, "O 2p": 2, "the rest": 4}}, "structure": {"cell": {"a": 3.543, "b": 10.005, "c": 12.564, "alpha": 103.26, "beta": 96.93, "gamma": 96.8}, "sites": [["N", "2i", 0.0426, 0.4164, 0.7624], ["H", "2i", 0.0961, 0.8843, 0.6889], ["H", "2i", 0.1238, 0.6501, 0.1033], ["H", "2i", 0.1593, 0.5125, 0.8145], ["H", "2i", 0.1985, 0.4776, 0.6259], ["H", "2i", 0.2754, 0.3342, 0.3614], ["H", "2i", 0.3426, 0.9439, 0.4202], ["H", "2i", 0.3821, 0.8901, 0.219], ["Pt", "1a", 0, 0, 0], ["B", "2i", 0.009, 0.7578, 0.5409], ["C", "2i", 0.07, 0.7377, 0.4163], ["C", "2i", 0.0672, 0.3918, 0.6542], ["C", "2i", 0.1149, 0.681, 0.1914], ["C", "2i", 0.2342, 0.8403, 0.3695], ["C", "2i", 0.2575, 0.8121, 0.257], ["C", "2i", 0.3257, 0.2393, 0.1601], ["C", "2i", 0.4418, 0.2608, 0.0508], ["O", "2i", 0.103, 0.1254, 0.1548], ["O", "2i", 0.1639, 0.8803, 0.6158], ["O", "2i", 0.2113, 0.3491, 0.4371], ["O", "2i", 0.2833, 0.1669, 0.9638], ["O", "2i", 0.3303, 0.6356, 0.948], ["O", "2i", 0.442, 0.3311, 0.2454]], "relaxed_in": "r²SCAN+rVV10", "starting_structure": "a measured one from the Crystallography Open Database"}, "ground_state": {"method": "r²SCAN+rVV10", "program": "our DFT code", "energy_above_hull_meV_per_atom": 230, "magnetic_order": "none"}, "notes_on_the_results": {"notes": ["What a shell has below the lowest energy that is counted, as in the 2s bands of N, O and F, is left out, so its count can be short. That limit may run through a band here, so the marks and centres of N 2p and H 1s may depend on it.", "The remaining notes are on the crystal's structure and ground state.", "In our tests on crystals of molecules, so narrow a gap in r²SCAN+rVV10 was typically 25 to 40% narrower than HSE06's."]}, "run_times": {"this_property": ["Our DFT code, r²SCAN+rVV10 single point with density of states (45 atoms, 63 k-points, 480-point k-mesh for the density of states): 1.7 min on 16 vCPUs (AMD EPYC)."]}}